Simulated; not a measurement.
{"formula": "Sr12Au6In", "space_group": "Im-3", "property": "Bader charges", "method": {"name": "r²SCAN, with Bader's analysis of the density", "program": "our DFT code", "known_error": "In our tests on over 100 crystals, our DFT code's and VASP's mean charges of an element differed by 0.01 e in the median, and by about 0.3 e at most, in perchlorates, where our DFT code's match a calculation with all the electrons."}, "notes": ["A Bader charge is not an oxidation state: in a salt it's usually smaller, and in an alloy it also counts how the atoms share the space.", "Our own script averages the atoms' charges, and gives any maximum of the density on a bond between two like atoms of a non-metal or metalloid to those atoms.", "Electrons between the atoms, as in an electride, count as an atom's unless the density has a maximum there.", "The values leave out spin–orbit coupling."], "values": {"mean_charges_e": {"Sr": 1.16, "Au": -1.7, "In": -2.81}, "mean_basin_volumes_Å3": {"Sr": 26.8, "Au": 44.6, "In": 80.0}, "electrons_outside_the_atoms_per_formula_unit": 0.86}, "structure": {"cell": {"a": 11.135}, "sites": [["Sr", "24g", 0, 0.1778, 0.3025], ["Au", "12e", 0.1271, 0, 0.5], ["In", "2a", 0, 0, 0]], "relaxed_in": "r²SCAN", "starting_structure": "a calculated one from the Alexandria database"}, "ground_state": {"method": "r²SCAN", "program": "our DFT code", "energy_above_hull_meV_per_atom": 58, "magnetic_order": "none"}, "notes_on_the_results": {"notes": ["The density has maxima away from the nuclei, whose 0.86 electrons per formula unit belong to no atom.", "The basins leave out 3% of the cell, where the density is under 0.001 electrons per bohr³ or belongs to no atom."]}, "run_times": {"this_property": ["Our DFT code, r²SCAN single point with Bader charges (19 atoms, 5×5×5 k-mesh): 45 s on 4 vCPUs (Intel Xeon)."]}}